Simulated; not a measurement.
{"formula": "Sr(SeH)I", "space_group": "P6_3mc", "property": "electric field gradients and quadrupole couplings", "method": {"name": "r²SCAN+rVV10", "program": "dft", "known_error": "In our tests on 74 crystals, 83 quadrupole couplings of various elements lay typically 10% from the measured ones, and within 25% four times in five, though small ones can be far off."}, "notes": ["The gradients are for atoms at rest. Vzz is the tensor's principal value of largest size. A coupling is the size of eQVzz/h, for the isotope's tabulated quadrupole moment Q (Stone, IAEA, INDC(NDS)-0833, 2021).", "Spin–orbit coupling is left out, which can move the gradients at and beside I. In our tests it moved some heavy elements' by next to nothing, and Bi's in Bi₂Se₃ by over half.", "Our tests had no ²H.", "The remaining notes are on the crystal's structure and ground state.", "The gap in r²SCAN+rVV10 is typically 20 to 30% too narrow, by our tests.", "With spin–orbit coupling a gap in r²SCAN+rVV10 is usually too narrow, so it needn't be nearer the real one than the gap without."], "caution": "The crystal's structure or ground state is in some doubt; see the notes after the results.", "structure": {"cell": {"a": 5.036, "c": 11.39}, "sites": [["Sr", "2b", "1/3", "2/3", 0], ["H", "2a", 0, 0, 0.2103], ["Se", "2a", 0, 0, 0.0822], ["I", "2b", "1/3", "2/3", 0.3324]], "relaxed_in": "r²SCAN+rVV10", "starting_structure": "a calculated one, made by putting other elements into a structure from the Materials Project or the Crystallography Open Database and relaxing it with the learned potential PET-OMat"}, "values": {"sites": {"Sr": {"Vzz_1e21_V_per_m2": 5.36, "asymmetry": 0.0, "isotope": "87Sr", "quadrupole_coupling_size_MHz": 39.5, "highest_NQR_line_MHz": 6.58}, "H": {"Vzz_1e21_V_per_m2": 1.81, "asymmetry": 0.0, "isotope": "2H", "quadrupole_coupling_size_MHz": 0.125, "highest_NQR_line_MHz": 0.094}, "Se": {"Vzz_1e21_V_per_m2": 37.6, "asymmetry": 0.0}, "I": {"Vzz_1e21_V_per_m2": -2.45, "asymmetry": 0.0, "Vzz_axis": "along c", "isotope": "127I", "quadrupole_coupling_size_MHz": 40.7, "highest_NQR_line_MHz": 12.2}}}, "ground_state": {"method": "r²SCAN+rVV10", "program": "dft", "energy_above_hull_meV_per_atom": 35, "magnetic_order": "none"}, "notes_on_the_results": {"notes": ["By Löwdin's projections, I's p orbital along the axis of Vzz holds 1.80 electrons, and the two across it 1.81 each on average. These counts move charge from anions to cations, so they compare only between sites with like neighbours, and to about 0.03 electron. In our tests an imbalance of under 0.2 electron followed the gradient poorly.", "The remaining notes are on the crystal's structure and ground state.", "The crystal's strongest bonds, judged by their lengths, formed layers before its relaxation, and now form a three-dimensional network."]}, "run_times": {"this_property": ["r²SCAN+rVV10 single point with electric field gradients (8 atoms, 256 k-points): 31 s on 4 vCPUs (Intel Xeon).", "r²SCAN+rVV10 single point (8 atoms, 256 k-points): 32 s on 4 vCPUs (Intel Xeon).", "Together these used 4.2 vCPU-minutes."]}}